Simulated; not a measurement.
{"formula": "BaP10", "space_group": "Cmc2_1", "property": "piezoelectric response", "method": {"name": "r²SCAN, from the Berry phases and stresses of strained cells, the Born charges and the vibrations at Γ, at 0 K", "program": "dft", "known_error": "In our tests of r²SCAN on three crystals like wurtzite, d₃₃ was 2 to 20% from the measured one, and a soft crystal's coefficients, or those whose electrons' and atoms' parts largely cancel, can be much further off."}, "notes": ["The coefficients are the independent ones of one domain, in Voigt's notation, with x along a and y in the plane of a and b. e is for a held strain, and d for a free crystal. Both change sign in the inverted crystal.", "The remaining notes are on the crystal's structure and ground state.", "The gap in r²SCAN is typically 20 to 30% too narrow, by our tests."], "caution": "Some of these results are doubtful; see the notes after them.", "values": {"largest_longitudinal_e_C_per_m2": 0.26, "largest_longitudinal_d_pC_per_N": 7.0, "largest_shear_d_pC_per_N": 12.0, "size_of_hydrostatic_d_pC_per_N": 6.4, "largest_longitudinal_g_mV_m_per_N": 68.8, "largest_thickness_coupling_k2_percent": 1.5, "largest_shear_thickness_coupling_k2_percent": 2.4, "largest_clamped_film_e31f_C_per_m2": 0.2, "largest_harvesting_figure_GPa": 0.35, "e_C_per_m2": {"e15": -0.18, "e24": -0.19, "e31": 0.03, "e32": -0.22, "e33": -0.14}, "d_pC_per_N": {"d15": -7.9, "d24": -12.0, "d31": 0.6, "d32": -5.3, "d33": -1.7}, "elastic_constants_GPa": {"C11": 155, "C12": 9.0, "C13": 8.0, "C22": 40.8, "C23": 8.8, "C33": 57.4, "C44": 15.5, "C55": 22.5, "C66": 9.4}}, "structure": {"cell": {"a": 6.485, "b": 12.864, "c": 12.119}, "sites": [["Ba", "4a", 0, 0.1868, 0], ["P", "4a", 0, 0.0682, 0.4482], ["P", "4a", 0, 0.0907, 0.726], ["P", "4a", 0, 0.1879, 0.5779], ["P", "4a", 0, 0.3901, 0.4005], ["P", "4a", 0, 0.4087, 0.2234], ["P", "4a", 0, 0.4471, 0.9404], ["P", "8b", 0.2453, 0.3746, 0.8409], ["P", "8b", 0.2496, 0.0228, 0.1906]], "relaxed_in": "r²SCAN", "starting_structure": "a calculated one from the Materials Project"}, "ground_state": {"method": "r²SCAN", "program": "dft", "energy_above_hull_meV_per_atom": 0, "magnetic_order": "none"}, "notes_on_the_results": {"notes": ["The longitudinal e is largest in size along (x, y, z) = (0.00, 0.75, 0.66), at −0.26 C/m². Of that, +0.04 comes from the electrons with the atoms held, and −0.30 from the atoms' shifts, to which the vibration at 62 cm⁻¹ (53% P and 47% Ba, by kinetic energy) gives −0.18.", "A plate's most nearly longitudinal thickness vibration has a coupling k² of up to 1.5%, with the plate's normal along (x, y, z) = (0.00, 0.82, 0.58). Along it, the static permittivity with the cell held is 11.2, and the stiffness against stretching is 42 GPa. A shear thickness vibration's k² is up to 2.4%, with the normal along b. Its motion is along (x, y, z) = (0.00, 0.00, 1.00), with an e of 0.19 C/m² in size and a stiffness at zero field of 15.5 GPa. The static permittivity along that normal is 10.1.", "In a film that its substrate holds in the plane, the transverse coefficient e₃₁,f, which is the charge on its faces for a stretch in the plane, is up to 0.20 C/m² in size, with the film's normal along c. With that normal, e₃₁,f is −0.20 C/m² for a stretch along (x, y, z) = (0.00, 1.00, 0.00), against +0.04 for one across that. Of the −0.20, −0.02 comes from the electrons with the atoms held, and −0.18 from the atoms' shifts, to which the vibration at 62 cm⁻¹ (53% P and 47% Ba, by kinetic energy) gives −0.14. The harvesting figure e₃₁,f²/ε is up to 0.35 GPa, with the normal along c, where the film's relative permittivity is 13.5.", "In size, the largest longitudinal d is 7.0 pC/N, along (x, y, z) = (0.00, 0.79, 0.61). The largest voltage coefficient g of a plate with electrodes on its faces, which is d over the free crystal's permittivity, both along its normal, is 68.8 mV m/N, along (x, y, z) = (0.00, 0.82, 0.57). The largest shear coefficient of any cut is 12.0 pC/N in size, with the field along b, and the shear in a plane that contains the field. The hydrostatic coefficient, which is the polarisation that an equal pressure on all sides gives, is 6.4 pC/N in size. For a field along the polar axis, in whichever sense gives the larger result, the least of the three principal strain coefficients is −0.6 pC/N. That is no further from zero than its error of 0.8 pC/N, so its sign isn't settled."]}, "run_times": {"this_property": ["r²SCAN DFPT Γ-point phonons, permittivity and Born charges with their ground state (22 atoms, 48 k-points, further k-points of its own for the field's response): 2.4 min on 16 vCPUs (AMD EPYC).", "r²SCAN single point with Berry-phase polarisation (22 atoms, 75 k-points): 28 s on 4 vCPUs (AMD EPYC).", "r²SCAN single point with Berry-phase polarisation, 6 runs (22 atoms, 75 k-points): 11 to 15 s each on 16 vCPUs (AMD EPYC), summing to 75 s.", "Together these used 60 vCPU-minutes."]}}